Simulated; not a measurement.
{"formula": "CaAs2O6", "space_group": "P-31m", "property": "point defect", "of": {"defect": "Er on Ca's site"}, "method": {"name": "HSE06 supercell at one k-point, with the atoms held where r²SCAN left them after a search in PBEsol, and corrected for its size, with the 4f electrons of Er held in the core, as many as Er³⁺ has", "program": "VASP 6.6.1, with our DFT code for the band gap and the permittivities, and pydefect 0.10.1 for the correction", "known_error": "This sort of defect wasn't checked systematically, but donors' levels deeper than 0.1 eV were 0.3 eV from measured ones on average, and anion vacancies' 0.5 eV; any level at which the 4f shell of Er gains or loses an electron is missing, and so is any charge that needs one."}, "notes": ["Charges from +1 to −1 were calculated, in a supercell of 72 atoms whose images lie 9.7 Å apart. There, at one mean-value k-point, away from Γ, VASP relaxed nine defect structures with PBEsol, and then, with r²SCAN, the best at each charge that the defect held. A relaxation stops, often at its first step in the second functional, once it is predicted to gain under 4 meV more in the first or 8 meV in the second, and that gain is counted. One that runs out of steps may have up to 50 meV left. The size correction (after Kumagai and Oba) uses a static permittivity of 7.0 to 11.1 by axis.", "This Er has its usual valence at a charge of +1, so at −1 the last electrons may be trapped on the host's atoms beside it. Only the nearest neighbours are listed, so longer bonds may be left out.", "The remaining notes are on the crystal's structure and ground state.", "The gap in r²SCAN is typically 20 to 30% too narrow, by our tests."], "caution": "Some of these results are doubtful; see the notes after them.", "structure": {"cell": {"a": 4.841, "c": 5.098}, "sites": [["Ca", "1a", 0, 0, 0], ["As", "2d", "1/3", "2/3", 0.5], ["O", "6k", 0.3769, 0, 0.2981]], "relaxed_in": "r²SCAN", "starting_structure": "a calculated one from the Materials Project"}, "values": {"host_band_gap_eV": 5.71, "stable_charges": null, "transition_levels": [{"charges": "+1/-1", "above_valence_band_eV": null, "below_conduction_band_eV": null}]}, "ground_state": {"method": "r²SCAN", "program": "our DFT code", "energy_above_hull_meV_per_atom": 0, "magnetic_order": "none"}, "notes_on_the_results": {"notes": ["VASP then ran HSE06 on three of the defect's structures and on the perfect cell, with the atoms held. Those are the states that were stable in r²SCAN or might become so, and the hybrid hasn't tested any other charge. The valence-band top is the perfect cell's highest level, moved by r²SCAN's step from its k-point to the true top, and the gap of 5.7 eV is HSE06's by our DFT code.", "As the Fermi level rises through the gap, the defect's charge seems to go from +1 to −1. (+1/−1) isn't settled: at a charge of 0, the study in r²SCAN, with self-interaction taken out, traps its electron, and the hybrid binds it less than that study does, and by under 0.6 eV if at all, on a structure from that study. Whatever that state's energy, the charges +1 and −1 cross 5.24 eV above the valence-band top and 0.47 eV below the conduction-band bottom, so the donor level is at least that deep. The charge of −1 may not be stable at all, since the state at a charge of 0 may lie lower.", "Counting from the valence-band top, the study from r²SCAN's energies, in the same gap, has (+1/0) at 4.83 eV; (0/−1) unsettled at 5.50 eV. That study's energy at a charge of 0 isn't plain r²SCAN's, whose self-interaction tends to spread a carrier. The trapped electron's energy is taken from its orbital, as calculated in the same structure without that carrier. Not all of that study's levels are settled.", "At a charge of +1, it has 6 O at 2.32 Å, where Ca had 6 O at 2.37 Å. At a charge of −1, it has 6 O at 2.06 to 2.41 Å, where Ca had 6 O at 2.37 Å.", "With self-interaction taken out, the study in r²SCAN traps an electron 0.88 eV from the conduction-band bottom, at a charge of 0. Methods can differ by half an eV or more on such a carrier, even on one structure.", "The 4f electrons of Er are held in the core, so any band edge, level or trapping that they would bring is left out. At a charge of −1 the extra electrons spread widely from each of the search's usual starting structures that settled in PBEsol, whose conduction band lies too low. So four distorted starting structures were relaxed again at a k-point where that band lies 0.56 eV higher. The lowest structure that kept those electrons localised was relaxed in r²SCAN at the usual k-point, and kept them there too.", "These further numbers aren't settled. A state at a charge of 0 isn't counted, since a carrier is bound less than in r²SCAN with its self-interaction taken out. If it is counted, then by HSE06's own states, at +1, 0 and −1, the metastable (+1/0) lies 0.11 eV below the conduction-band bottom.", "HSE06 often makes so wide a gap too narrow, by a few tenths of an eV or, in the widest, by over 2 eV, so levels may lie further from one edge or both than is given, and one just inside the true gap may be missed."]}, "run_times": {"this_property": ["Our DFT code, r²SCAN single point (9 atoms, 5×5×5 k-mesh): 6 s on 4 vCPUs (AMD EPYC).", "Our DFT code, HSE06 single point with band energies (9 atoms, 4×4×4 k-mesh, bands at 4 k-points): 21 s on 16 vCPUs (AMD EPYC).", "Our DFT code, r²SCAN single point with band energies (9 atoms, 6×6×6 k-mesh, bands at 4 k-points): 7 s on 4 vCPUs (AMD EPYC).", "Our DFT code, r²SCAN DFPT Γ-point phonons, permittivity and Born charges with their ground state (9 atoms, 5×5×5 k-mesh, further k-points of its own for the field's response): 11 s on 16 vCPUs (AMD EPYC).", "pydefect, finite-size charge corrections, 14 runs: 2 to 3 s each on 4 vCPUs, summing to 29 s.", "Its runs, timed or not, include those on the perfect crystal, and the semilocal search for the defect's structures."]}}